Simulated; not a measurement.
{"formula": "TiCu5Ga2", "space_group": "P4/mmm", "property": "orbital make-up of the electronic states", "method": {"name": "r²SCAN, with Löwdin's projections of the states", "program": "our DFT code", "known_error": "In our tests on 61 crystals, our DFT code and VASP agreed within 0.05 eV on a centre and 1 point on a share nine times in ten, but another choice of orbitals often changes a share by 10 to 60% of itself, and typically moves a centre by 0.1 eV, or by 0.3 for an early metal's d and 0.7 for a metal's p."}, "notes": ["Our DFT code projects the states on free atoms' orbitals, made orthogonal by Löwdin's method, and our own script averages over energy, so counts and shares are approximate.", "A shell's centre is the mean energy of the middle 80% of its filled states, over all its element's atoms, and its marks are the means around their 10% and 90% points. Its count includes its share of the bonds, so a formally empty shell has one too.", "Energies are from the Fermi level, and states are counted down to −12 eV, or −17 for Ti 3d, Ga 4s and Ga 4p. A shell may have gaps between its marks, so its centre is a mean and needn't be a level. Weight in a distant band can pull a mark far out, and the centre too.", "Densities of states are of both spins, and are converged to about 5%, except beside narrow peaks and in dips. Those at the Fermi level are averaged over about 0.1 eV, so beside a steep edge they take in its tail.", "The rest of the states lies in shells that aren't named, such as most elements' outer s, or in no orbital, as between the atoms. Most metals' empty p shells aren't projected on, so their neighbours' counts and shares take in part of that weight."], "structure": {"cell": {"a": 4.202, "c": 5.798}, "sites": [["Ti", "1a", 0, 0, 0], ["Cu", "1d", 0.5, 0.5, 0.5], ["Cu", "4i", 0, 0.5, 0.258], ["Ga", "1b", 0, 0, 0.5], ["Ga", "1c", 0.5, 0.5, 0]], "relaxed_in": "r²SCAN", "starting_structure": "a calculated one from the Open Quantum Materials Database"}, "values": {"filled_shells": {"Ti 3d": {"electrons_per_atom": 3.0, "centre_eV": -2.15, "lower_mark_eV": -5.5, "upper_mark_eV": -0.2}, "Cu 3d": {"electrons_per_atom": 9.7, "centre_eV": -3.58, "lower_mark_eV": -4.7, "upper_mark_eV": -2.3}, "Ga 4s": {"electrons_per_atom": 1.3, "centre_eV": -7.48, "lower_mark_eV": -9.7, "upper_mark_eV": -2.2}, "Ga 4p": {"electrons_per_atom": 3.0, "centre_eV": -3.74, "lower_mark_eV": -6.8, "upper_mark_eV": -0.8}}, "states_at_the_fermi_level_per_eV_per_atom": 0.38, "mean_states_per_eV_per_atom_in_ranges_from_the_fermi_level": {"−1.5 to 0 eV": 0.44, "−0.3 to 0 eV": 0.33, "0 to 0.3 eV": 0.41, "0 to 1.5 eV": 0.48}, "shares_at_the_fermi_level_percent": {"Ti 3d": 53, "Cu 3d": 17, "Ga 4p": 15, "Ga 4s": 2, "the rest": 14}, "states_at_the_fermi_level_per_eV_per_atom_of_its_element": {"Ti 3d": 1.62, "Cu 3d": 0.11, "Ga 4s": 0.027, "Ga 4p": 0.23}}, "ground_state": {"method": "r²SCAN", "program": "our DFT code", "energy_above_hull_meV_per_atom": 54, "magnetic_order": "none"}, "notes_on_the_results": {"notes": ["Within 1.5 eV of the Fermi level the density of states, per eV and atom and averaged over about 0.1 eV, is highest (0.84) at +1.25 eV. Within 1.5 eV of the Fermi level it is lowest (0.30) at +0.80 eV."]}, "run_times": {"this_property": ["Our DFT code, r²SCAN single point with density of states (8 atoms, 486 k-points, 3,072-point k-mesh for the density of states): 17 s on 16 vCPUs (Intel Xeon)."]}}